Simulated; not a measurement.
{"formula": "Ca2NBr", "space_group": "R-3m", "property": "lattice thermal conductivity", "of": {"temperature_K": 300}, "method": {"name": "the phonons' Boltzmann equation with three-phonon, four-phonon and isotope scattering, and wave-like tunnelling between branches, on forces from r²SCAN", "program": "The DFT code, phono3py 4.13 and FourPhonon 1.3, with our own scripts for the force constants", "known_error": "In our test of r²SCAN near 300 K on 44 crystals that are bonded in three dimensions, it lay typically 13% above single crystals' measured values and 50% above polycrystals', and one in ten was off by a factor of 2."}, "notes": ["The crystal is taken as perfectly ordered, and any mixing of its elements on one kind of site, as in a solid solution, would usually lower the conductivity, and greatly if their masses differ widely.", "The conductivity is a mean over directions, for the perfect lattice as it is at 0 K, whether or not that survives to this temperature.", "The force constants were fitted to the forces in 108 randomly displaced supercells, with Born charges found by perturbation theory with r²SCAN.", "The strongest bonds set the cubic forces' share, which says little of a loosely held atom.", "The carriers' medians are weighted by the heat that each mode carries, and that of the free path needn't be the product of the other two. These medians follow whichever modes still carry the heat, so more scattering can raise them.", "Branches are counted from the lowest at each wavevector.", "The phonons' mesh has 3,969 wavevectors, and a listed mode's share of the heat is that of all its equivalent wavevectors together. The modes nearest Γ also stand for the longer waves that the mesh misses, so their shares, and those of the lowest frequencies, depend on the mesh.", "Tunnelling between branches is in the conductivity, and is left out of the shares of the heat and of the medians.", "The grains' walls are taken to scatter every phonon. The values by axis within one grain have the bulk crystal's tunnelling.", "Wavevectors q are in the reciprocal axes of the conventional cell.", "The remaining notes are on the crystal's structure and ground state.", "The gap in r²SCAN is typically 20 to 30% too narrow, by our tests."], "values": {"conductivity_W_per_m_K": 5.4, "conductivity_by_axis_W_per_m_K": {"a": 6.3, "b": 6.3, "c": 3.5}, "isotopically_pure_conductivity_W_per_m_K": 5.5, "conductivity_in_100_nm_grains_W_per_m_K": 4.1, "conductivity_by_axis_within_one_100_nm_grain_W_per_m_K": {"a": 5.1, "b": 5.1, "c": 2.2}, "frequency_below_which_heat_is_carried_in_100_nm_grains_cm-1": {"50%": 102, "90%": 243}, "percent_of_heat_by_the_lowest_three_branches_in_100_nm_grains": 57, "lattice_thermal_diffusivity_mm2_per_s": 3.0, "isochoric_heat_capacity_MJ_per_m3_K": 1.83, "heat_carriers": {"median_free_path_nm": 14, "median_speed_km_per_s": 2.9, "median_lifetime_ps": 5.9, "percent_of_heat_capacity_that_carries_half_the_heat": 3.3}, "frequency_below_which_heat_is_carried_cm-1": {"50%": 83, "90%": 222}, "percent_of_heat_by_frequency_cm-1": {"0 to 50": 30, "50 to 100": 29, "100 to 150": 18, "150 to 200": 9, "200 to 250": 6, "250 to 300": 1, "300 to 350": 2, "over 350": 4}, "percent_of_heat_by_branch": {"1": 19, "2": 23, "3": 24, "4": 7, "5": 7, "6": 5, "7 to 12": 15}, "modes_that_carry_the_most_heat": [{"branch": 3, "at": "q = (1/21, 0, 0)", "equivalent_wavevectors": 6, "frequency_cm-1": 29, "speed_km_per_s": 5.8, "lifetime_ps": 48, "percent_of_heat": 4.1}, {"branch": 3, "at": "q = (0, 0, 1/3)", "equivalent_wavevectors": 2, "frequency_cm-1": 30, "speed_km_per_s": 5.5, "lifetime_ps": 80, "percent_of_heat": 2.6}, {"branch": 2, "at": "q = (0, 1/21, 1/3)", "equivalent_wavevectors": 6, "frequency_cm-1": 26, "speed_km_per_s": 3.5, "lifetime_ps": 82, "percent_of_heat": 2.5}, {"branch": 2, "at": "q = (1/21, 0, 1/3)", "equivalent_wavevectors": 6, "frequency_cm-1": 25, "speed_km_per_s": 3.4, "lifetime_ps": 77, "percent_of_heat": 2.2}, {"branch": 2, "at": "q = (1/21, 0, 0)", "equivalent_wavevectors": 6, "frequency_cm-1": 18, "speed_km_per_s": 3.5, "lifetime_ps": 67, "percent_of_heat": 2.1}, {"branch": 3, "at": "q = (0, 1/21, 1/3)", "equivalent_wavevectors": 6, "frequency_cm-1": 39, "speed_km_per_s": 5.1, "lifetime_ps": 26, "percent_of_heat": 1.6}, {"branch": 1, "at": "q = (1/21, 0, 1/3)", "equivalent_wavevectors": 6, "frequency_cm-1": 23, "speed_km_per_s": 3.0, "lifetime_ps": 56, "percent_of_heat": 1.3}, {"branch": 1, "at": "q = (1/21, 1/21, 1/3)", "equivalent_wavevectors": 12, "frequency_cm-1": 33, "speed_km_per_s": 3.3, "lifetime_ps": 24, "percent_of_heat": 1.0}], "heat_capacity_weighted_anharmonic_linewidth_percent_of_frequency": 2.5, "cubic_forces_at_classical_thermal_displacements_percent_of_harmonic": 15, "four_phonon_percent_of_heat_carrying_phonons_scattering": 8, "tunnelling_percent_of_conductivity": 3}, "structure": {"cell": {"a": 3.701, "c": 20.581}, "sites": [["Ca", "6c", 0, 0, 0.2744], ["N", "3a", 0, 0, 0], ["Br", "3b", 0, 0, 0.5]], "relaxed_in": "r²SCAN", "starting_structure": "a calculated one from the Materials Project"}, "ground_state": {"method": "r²SCAN", "program": "dft", "energy_above_hull_meV_per_atom": 0, "magnetic_order": "none"}, "notes_on_the_results": {"notes": ["The conductivity would be 10% higher without four-phonon scattering, and 4% lower in the relaxation-time approximation.", "Our own correction for the longest sound waves, which phono3py's mesh samples poorly, gives 8% of the conductivity.", "Tunnelling isn't calculated again for the mean values without four-phonon scattering, with one isotope of each element and in grains, but is held at 0.14 W/(m K).", "By the fitted force constants, the lowest optical mode at Γ is 98 cm⁻¹, moving the atoms mostly perpendicular to c, with 54% of its kinetic energy on Br and 40% on Ca; and the lowest mode of the waves that double the cell, at q = (0, 0, 3/2), is 67 cm⁻¹, moving the atoms mostly perpendicular to c, with 86% of its kinetic energy on Ca and 14% on N.", "A separate calculation of its harmonic spectrum, by frozen waves, found no imaginary mode at its own wavevectors."]}, "run_times": {"this_property": ["Drawing of randomly displaced supercells: 1 s on 4 vCPUs (AMD EPYC).", "r²SCAN single point, 110 runs: from 7 s (16 atoms, 2×2×2 k-mesh) to 31 s (32 atoms, 12 k-points) on 4 vCPUs (AMD EPYC), summing to 26 min.", "r²SCAN single point, 2 runs (32 atoms, 18 k-points): 11 to 14 s each on 16 vCPUs (AMD EPYC).", "r²SCAN DFPT permittivity and Born charges with their ground state (4 atoms, 242 k-points, further k-points of its own for the field's response): 19 s on 4 vCPUs (AMD EPYC).", "phono3py and FourPhonon, phonon Boltzmann transport with three-phonon scattering and randomly sampled four-phonon processes, after a fit of force constants to given forces (4 atoms, 3,969 three-phonon q-points): 3.7 min on 16 vCPUs (Intel Xeon).", "Together these used 2.9 vCPU-hours."]}}